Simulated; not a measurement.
{"formula": "C2H14F2Fe2N2O10S2", "space_group": "P-1", "property": "band gap and magnetic moments under pressure", "method": {"name": "r²SCAN+U+rVV10 (U = 2.5 eV on Fe), from cells of slightly less and more volume with the shape and atoms relaxed, at 0 K", "program": "dft", "known_error": "In our tests of r²SCAN on nine mostly stiff crystals without moments, the gap's dE/d ln V was on average 1.0 eV from the measured one and its dE/dP 7 meV per GPa, though a soft crystal's error per GPa can be many times that, and those tests say nothing of a magnet's slopes."}, "notes": ["Its molecules, chains or layers are only weakly bound to one another, so the modulus, and any slope per GPa, is rough.", "The remaining notes are on the crystal's structure and ground state.", "In our tests on oxides, the gap in r²SCAN with a U missed measured ones by 0.5 eV on average, and was about as often too wide as too narrow.", "r²SCAN+U+rVV10 can choose the wrong magnetic order, or give one to a crystal that really has none."], "caution": "Some of these results are doubtful; see the notes after them.", "values": {"gap_slope_with_pressure_meV_per_GPa": null, "gap_slope_with_log_volume_eV": null, "least_direct_gap_slope_with_log_volume_eV": null, "log_moment_slope_with_log_volume": 0.01, "hydrostatic_bulk_modulus_GPa": 38.1}, "structure": {"cell": {"a": 4.958, "b": 7.272, "c": 9.082, "alpha": 72.37, "beta": 85.72, "gamma": 72.39}, "sites": [["N", "2i", 0.0864, 0.219, 0.5484], ["H", "2i", 0.07, 0.7882, 0.5175], ["H", "2i", 0.1106, 0.1062, 0.652], ["H", "2i", 0.1922, 0.5613, 0.3651], ["H", "2i", 0.1673, 0.4176, 0.6538], ["H", "2i", 0.277, 0.194, 0.4919], ["H", "2i", 0.4602, 0.9494, 0.1695], ["H", "2i", 0.4708, 0.7414, 0.1533], ["Fe", "1a", 0, 0, 0], ["Fe", "1c", 0, 0.5, 0], ["C", "2i", 0.0091, 0.4187, 0.5762], ["O", "2i", 0.2874, 0.9033, 0.8256], ["O", "2i", 0.2483, 0.3133, 0.2056], ["O", "2i", 0.3548, 0.5477, 0.8524], ["O", "2i", 0.343, 0.8613, 0.1746], ["O", "2i", 0.3887, 0.7834, 0.6014], ["S", "2i", 0.4456, 0.7267, 0.77], ["F", "2i", 0.0856, 0.2577, 0.9263]], "relaxed_in": "r²SCAN+U+rVV10 (U = 2.5 eV on Fe)", "starting_structure": "a measured one from the Crystallography Open Database"}, "ground_state": {"method": "r²SCAN+U+rVV10", "program": "dft", "energy_above_hull_meV_per_atom": 53, "band_gap_eV": 3.68, "magnetic_order": "ferrimagnetic"}, "notes_on_the_results": {"notes": ["With 2% less and more volume (steps of 0.02 in ln V), and the shape and atoms relaxed, in the same magnetic order, the pressure changes by +0.80 and −0.72 GPa, which is a bulk modulus of 38.1 GPa. Each 1% of volume changes a by 0.48%, b by 0.23% and c by 0.34%, and the angles too.", "The r²SCAN+U+rVV10 gap changes by +3 meV when squeezed and by −32 meV when stretched. Those make no single slope. The squeezed side alone gives a dE/d ln V of −0.17 eV and the stretched side −1.62, and neither counts as a result.", "The least direct gap changes by −7 meV when squeezed and by −5 meV when stretched. Those make no single slope. The squeezed side alone gives a dE/d ln V of 0.34 eV and the stretched side −0.23, and neither counts as a result.", "The integral of the spin density's size, which is 0.23 μB per atom, changes by −0.03% when squeezed and by +0.03% when stretched, so d ln m/d ln V is 0.01.", "The remaining notes are on the crystal's structure and ground state.", "Its opposed Fe moments are equal, as in an antiferromagnet, and it counts as ferrimagnetic only because no symmetry relates their sites."]}, "run_times": {"this_property": ["r²SCAN+U+rVV10 relaxation in a fixed cell, 9 runs (34 atoms, 140 k-points, spin-polarised): from 76 s (3 steps) to 2.8 min (7 steps) on 16 vCPUs (AMD EPYC), summing to 17 min.", "r²SCAN+U+rVV10 single point with band energies, 3 runs (34 atoms, 140 k-points, bands at 84 k-points, spin-polarised): 50 to 55 s each on 16 vCPUs (AMD EPYC), summing to 2.6 min.", "Together these used 5.2 vCPU-hours."]}}